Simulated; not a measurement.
{"formula": "Ba2CdAmO6", "space_group": "Fm-3m", "property": "magnetic ground state among collinear orders", "method": {"name": "r²SCAN", "program": "dft", "known_error": "On compounds of Ce, Yb and the actinides in our tests, it told rightly whether a magnet has a net moment or is an antiferromagnet in 29 of 41, and gave moments to 30 of 43 that have no magnetic order."}, "notes": ["The moments are spins alone, and a site's is that within a sphere whose radius is about 0.4 of its atom's shortest bond.", "The values with spin–orbit coupling rest on a further run, with no atom moved and the spins started along c. All the others leave it out.", "Nearly all the compounds of Am from which the hull is built are copies of like elements' compounds, so a missing competing phase is likelier than usual.", "A partly filled 5f shell has several states in r²SCAN, and a calculation can end in one that is up to 0.1 eV per atom above the lowest, with another gap and another ranking of the magnetic orders. In our tests against measurement, r²SCAN bound trivalent americium too weakly, by about 0.8 eV for each Am atom, and tetravalent by 0.4. So it can make americium divalent where it really isn't.", "The moments on americium are the spins alone, without the orbital moment, which opposes the spin and is usually as large or larger. The real moments on americium, and their order, may be quite different, or they may vanish.", "r²SCAN puts the filled 5f levels of americium too high and the empty ones too low, so the real gap may be much wider than r²SCAN's, as it was by 1.5 to 2 eV in our tests of three dioxides.", "With spin–orbit coupling a gap in r²SCAN is usually too narrow, so it needn't be nearer the real one than the gap without."], "caution": "Some of these results are doubtful; see the notes after them.", "values": {"magnetic_order": "antiferromagnetic", "kind_of_order_is_decided_in_this_method": true, "net_moment_μB_per_formula_unit": 0.0, "site_moments_μB": {"Am": [3.2, -3.2], "O": [0.13, -0.13, 0.0]}, "with_spin_orbit": {"sizes_of_spin_moments_μB": {"Am": 2.99}}, "without_it_on_the_same_k_points": {"sizes_of_spin_moments_μB": {"Am": 3.2}}, "list_of_orders_from_another_structure_or_filling": [{"order": "the ground state's order (spins opposed in none of the Am–Am pairs at 6.04 Å and all at 6.08 Å)", "energy_meV_per_magnetic_atom": -15.8}, {"order": "spins opposed in all of the Am–Am pairs at 6.04 Å and half at 6.08 Å", "energy_meV_per_magnetic_atom": -13.8}, {"order": "spins opposed in half of the Am–Am pairs at 6.04 Å and half at 6.08 Å", "energy_meV_per_magnetic_atom": -13.5}, {"order": "parallel spins", "energy_meV_per_magnetic_atom": 0}]}, "structure": {"cell": {"a": 8.578}, "sites": [["Ba", "8c", 0.25, 0.25, 0.25], ["Cd", "4a", 0, 0, 0], ["Am", "4b", 0.5, 0.5, 0.5], ["O", "24e", 0.2607, 0, 0]], "relaxed_in": "r²SCAN", "starting_structure": "a guess, made by putting other elements into another crystal's structure, with its cell estimated from like compounds, by learned potentials and a fit to DFT's volumes"}, "ground_state": {"method": "r²SCAN", "program": "dft", "energy_above_hull_meV_per_atom": 0}, "notes_on_the_results": {"notes": ["By their coarse meshes of k-points, the list's energies can be several meV off.", "The runs in the list of orders had another structure, spin state or filling of the orbitals than the ground state, so their energies don't measure the coupling of its spins.", "Spins are opposed in 2/3 of the Am–Am pairs at 6.07 Å and in none at 8.58 Å. The spins form alternating (100) layers, 4.3 Å apart. With its spins parallel, the net moment is 3.00 μB per formula unit, which counts the spin outside the spheres too.", "This is the lowest state found from 11 collinear starts. The list's distances and energies, per Am, are from rougher runs with fewer k-points, on one structure close to the final one. With the two compared states relaxed and with the full k-points, this state lies 15.5 meV per Am below parallel spins.", "Parallel spins gain 163 meV per Am on leaving the crystal's symmetry, under which the electrons share a degenerate level's orbitals equally. That comes from filling some of those orbitals rather than others, together with the distortion, and mostly from the filling if the atoms hardly move. The comparison of the orders allows for it.", "Spin–orbit coupling, which the search of orders leaves out, splits an f shell's levels by itself, so the real crystal may gain nothing by distorting.", "A distortion to a lower symmetry strains the crystal by up to 0.7% and shifts atoms by up to 0.05 Å, which is averaged out in the structure that is given. Before that averaging, Am has 6 O (4 at 2.02 and 2 at 2.11 Å)."]}}